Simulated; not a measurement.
{"formula": "Pb2Ti3O8", "space_group": "C2/m", "property": "point defect", "of": {"defect": "Bi on Pb's site"}, "method": {"name": "HSE06 supercell at one k-point, with the atoms held where r²SCAN+rVV10 left them after a search in PBEsol, and corrected for its size", "program": "VASP 6.6.1, with our DFT code for the band gap and the permittivities, and pydefect 0.10.1 for the correction", "known_error": "Twenty donors' levels were 0.13 eV from measured ones on average, but the eight deeper than 0.1 eV were 0.3 off and the worst 1.2."}, "notes": ["Charges from +1 to −1 were calculated, in a supercell of 65 atoms whose images lie 9.7 Å apart. There, at one mean-value k-point, away from Γ, VASP relaxed eleven defect structures with PBEsol, and then, with r²SCAN+rVV10, the best at each charge that the defect held. A relaxation stops, often at its first step in the second functional, once it is predicted to gain under 4 meV more in the first or 8 meV in the second, and that gain is counted. One that runs out of steps may have up to 50 meV left. The size correction (after Kumagai and Oba) uses a static permittivity of 27 to 83 by axis.", "No charge more positive than +1 was calculated, so this Bi was never pentavalent, and a level may be missing low in the gap. Only the nearest neighbours are listed, so longer bonds may be left out.", "In such a compound of Pb and Ti, HSE06's gap may be too wide as well as too narrow, and the levels' depths err with it.", "The remaining notes are on the crystal's structure and ground state.", "The gap in r²SCAN+rVV10 is typically 20 to 30% too narrow, by our tests."], "caution": "Some of these results are doubtful; see the notes after them.", "structure": {"cell": {"a": 12.214, "b": 5.999, "c": 5.133, "beta": 109.71}, "sites": [["Pb", "4i", 0.2933, 0, 0.8368], ["Ti", "2a", 0, 0, 0], ["Ti", "4h", 0, 0.2591, 0.5], ["O", "4i", 0.0874, 0, 0.3974], ["O", "4i", 0.4022, 0, 0.5365], ["O", "8j", 0.0905, 0.2273, 0.8908]], "relaxed_in": "r²SCAN+rVV10", "starting_structure": "a calculated one, made by putting other elements into a structure from the Materials Project or the Crystallography Open Database and relaxing it with the learned potential PET-OMat"}, "values": {"host_band_gap_eV": 2.81, "stable_charges": null, "transition_levels": [{"charges": "+1/0", "above_valence_band_eV": null, "below_conduction_band_eV": null}]}, "ground_state": {"method": "r²SCAN+rVV10", "program": "our DFT code", "energy_above_hull_meV_per_atom": 39, "magnetic_order": "none"}, "notes_on_the_results": {"notes": ["VASP then ran HSE06 on three of the defect's structures and on the perfect cell, with the atoms held. Those are the states that were stable in r²SCAN or might become so, and the hybrid hasn't tested any other charge. The valence-band top is the perfect cell's highest level, moved by r²SCAN's step from its k-point to the true top, and the gap of 2.8 eV is HSE06's by our DFT code. These values leave out spin–orbit coupling, which narrows the ground state's gap by 0.06 eV.", "The study in r²SCAN has these doubts. An electron traps itself beside it by 0.43 eV, and in the perfect crystal by 0.34 eV, so the defect hardly binds it, and the energy and levels at a charge of 0 aren't counted. The hybrid ran only on its structures, so a level beside a charge of 0 isn't settled here either.", "As the Fermi level rises through the gap, the defect's charge seems to go from +1 to 0. (+1/0) isn't settled, and came out 2.38 eV above the valence-band top and 0.44 eV below the conduction-band bottom. No negative state was found to be stable in the gap (though the crossing (0/−1) lies only 0.16 eV inside the conduction band).", "Counting from the valence-band top, the study from r²SCAN+rVV10's energies, in the same gap, has (+1/0) at 2.38 eV; (0/−1) unsettled at 2.64 eV. That study's energy at a charge of 0 isn't plain r²SCAN's, whose self-interaction tends to spread a carrier. The trapped electron's energy is taken from its orbital, as calculated in the same structure without that carrier. Not all of that study's levels are settled.", "At a charge of +1, it has 4 O at 2.16 to 2.75 Å, where Pb had 4 O at 2.30 to 2.75 Å. At a charge of 0, with one unpaired electron and 84% of the atoms' spin on two Ti, it has 4 O at 2.17 to 2.72 Å, where Pb had 4 O at 2.30 to 2.75 Å.", "With self-interaction taken out, the study in r²SCAN traps an electron 0.43 eV from the conduction-band bottom, at a charge of 0. Methods can differ by half an eV or more on such a carrier, even on one structure.", "Spin–orbit coupling is left out, and could move a level in the 6p shell of Bi by half an eV or more, though hardly one in its 6s shell. At a charge of −1 the extra electrons spread widely from each of the search's usual starting structures that settled in PBEsol, whose conduction band lies too low. So four distorted starting structures were relaxed again at a k-point where that band lies 0.18 eV higher. The lowest structure that kept those electrons localised was relaxed in r²SCAN+rVV10 at the usual k-point, and kept them there too."]}, "run_times": {"this_property": ["Our DFT code, r²SCAN single point, 2 runs (13 atoms): 8 s (60 k-points) and 14 s (240 k-points) on 4 vCPUs (Intel Xeon 6975P-C).", "Our DFT code, r²SCAN single point with band energies, 3 runs (13 atoms): from 10 s (60 k-points, bands at 10 k-points) to 32 s (60 k-points, bands at 116 k-points) on 4 vCPUs, summing to 56 s.", "Our DFT code, HSE06 single point (13 atoms, 60 k-points): 39 s on 16 vCPUs (AMD EPYC).", "Our DFT code, r²SCAN DFPT Γ-point phonons, permittivity and Born charges with their ground state (13 atoms, 84 k-points, further k-points of its own for the field's response): 1.9 min on 4 vCPUs (Intel Xeon Platinum 8488C).", "pydefect, finite-size charge corrections, 21 runs: 2 to 3 s each on 4 vCPUs (AMD EPYC), summing to 47 s.", "Its runs, timed or not, include those on the perfect crystal, and the semilocal search for the defect's structures."]}}